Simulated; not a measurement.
{"formula": "Ba6RhPdAg2", "space_group": "P2_1/c", "property": "plasma frequency and Fermi velocity", "method": {"name": "r²SCAN", "program": "The DFT code and BoltzTraP2 26.3.1", "known_error": "In our tests on 28 metals, its plasma frequencies missed the measured ones by 13% in the median and were mostly too high, most of all in the magnets Fe and FeSn, at 1.7 and 2.6 times the measured."}, "notes": ["BoltzTraP2 interpolated the bands from 1504 irreducible k-points. The sums over the Fermi surface are at 300 K, without spin–orbit coupling. The plasma frequency is Drude's, unscreened. All electrons are taken to have one mean free path λ, which isn't calculated. Correlations that make electrons heavier are left out."], "structure": {"cell": {"a": 7.86, "b": 8.734, "c": 13.97, "beta": 123.37}, "sites": [["Ba", "4e", 0.1177, 0.0388, 0.2456], ["Ba", "4e", 0.2325, 0.6914, 0.0616], ["Ba", "4e", 0.3773, 0.1791, 0.059], ["Rh", "2a", 0, 0, 0], ["Pd", "2d", 0.5, 0, 0.5], ["Ag", "4e", 0.2986, 0.1027, 0.7515]], "relaxed_in": "r²SCAN", "starting_structure": "a calculated one from the Alexandria database"}, "values": {"plasma_frequency_eV": 1.69, "rms_fermi_velocity_1e5_m_per_s": 2.4, "resistivity_times_mean_free_path_1e-16_ohm_m2": 44.2, "lowest_plasma_frequency_eV": 1.45, "highest_plasma_frequency_eV": 1.93, "resistivity_times_mean_free_path_along_best_axis_1e-16_ohm_m2": 33.6, "resistivity_times_mean_free_path_along_worst_axis_1e-16_ohm_m2": 53.1}, "ground_state": {"method": "r²SCAN", "program": "dft", "energy_above_hull_meV_per_atom": 29, "magnetic_order": "none"}, "notes_on_the_results": {"notes": ["The plasma frequency is 1.93 eV at 3° from the normal to the ab plane, 1.65 at 3° from a and 1.45 along b, with a root mean square of 1.69. On their own k-mesh, these sums have 0.76 states per eV and atom at the Fermi level.", "The resistivity times λ is 33.6 × 10⁻¹⁶ Ω m² at 2° from the normal to the ab plane, 51.7 at 2° from a and 53.1 along b, with a harmonic mean of 44.2."]}, "run_times": {"this_property": ["r²SCAN single point with band energies, 11 runs (20 atoms, 60 k-points): from 27 s (bands at 88 k-points) to 4.5 min (bands at 320 k-points) on 16 vCPUs, summing to 19 min.", "BoltzTraP2, band interpolation and Boltzmann transport, 5 runs (20 atoms, 10 bands): from 2 s (33 irreducible k-points) to 11 s (1,504 irreducible k-points) on 4 vCPUs (AMD EPYC), summing to 22 s.", "Together these used 5.0 vCPU-hours."]}}